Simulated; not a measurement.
{"property": "core-level binding energies and their shifts (XPS)", "surface": "bare NiSi(010), in the setting Pnma, whose b is the shortest axis", "species": "BuSH (butanethiol), adsorbed whole. Its S is bonded to 1 Ni of the surface.", "structure_from": "r²SCAN+rVV10 in our DFT code relaxed it, after a search with a learned potential. It's the lowest structure found in which the adsorbate stays whole, but the search also met a lower product of a reaction. In that functional it lies at -1.36 eV from the clean slab and the free adsorbate.", "series": ["Core levels after adsorption of H2S and the thiols, RSH, on bare NiSi(010), in the setting Pnma, whose b is the shortest axis, changing the group R", "Core levels after adsorption of BuSH on bare silicides and aluminides, changing the compound"], "slab": "The slab was cut from the bulk crystal, with 5 atomic layers. The lowest 2 are held at the bulk's places. Here its cell has 40 Ni, 40 Si, 4 C, S and 10 H in all, on 1.13 nm², which makes 0.89 of the added species per nm². This five-layer slab takes a (1×2) distortion of up to 0.5 Å, which is calculated and not a measured one, and an adsorbate can change it. The clean face is metastable, as a rearranged form of a slab of 80 atoms lies about 0.1 eV lower in r²SCAN+rVV10.", "definition": "A binding energy is the energy that takes one electron out of that atom's core shell, with the other electrons relaxed and the nuclei held, as in the main line of an X-ray photoelectron spectrum (XPS). It counts from the Fermi level. For a shift from a gas, the clean face's work function is added. A shift is this line less the other, so that a positive one is a higher binding energy. Its initial-state part is the change in the depth of the shell's Kohn–Sham level without a hole, and its final-state part is the rest, which is negative where the hole is better screened. Satellites, multiplets and vibrations are left out.", "method": "Plane-wave PAW DFT in VASP 6.6.1, in r²SCAN, RPBE and PBEsol, all on that one structure, with a cutoff of 450 eV, real-space projectors, Gaussian smearing of 0.15 eV, a shifted 3×3 mesh, and the Coulomb kernel cut off across the vacuum. The PAW files are Ni, Si_GW, C, S_GW and H. Each energy is the difference of two self-consistent total energies, with and without the hole (ΔSCF). The hole is spherical and has no spin, and the rest of the core is frozen. The runs have no spin. The electron goes to the Fermi level. Our own classical correction, for a charge and its mirror image with the calculated dipole, takes out the repulsion of the hole's periodic images. Charges are Bader's, from critic2, and count the hole's own. They're only a rough guide to a shift, since a hole makes its atom's basin swell, and the border between two atoms of one element moves easily. So a species' gain of Bader electrons overstates what the hole draws from the slab, most of all where its atom is bonded to the surface. A bond here is a distance within about 0.4 Å of the sum of two covalent radii.", "scale": "The calculation gives only differences, so each functional is made to match one measured line of each element, which no shift depends on: S 2p3/2 at 170.2 eV in H2S gas (as given by Jolly, 1980); C 1s at 290.84 eV in CH4 gas (as given by Wang and Chong, 2025); Ni 2p3/2 at 852.8 eV from the Fermi level in NiAl (as given by Hsu et al., 1988); Si 2p3/2 at 107.1 eV in SiH4 gas (our estimate from the 107.3 eV that Ozaki et al., 2016 give for Si 2p, which we take for the doublet's centre).", "known_errors": "Our lab check was on faces of metals, clean and with atoms or small molecules. r²SCAN missed 19 measured shifts of the substrate's own top atoms by 0.07 eV on average, or 20% of their mean size (RPBE by 0.06 eV and PBEsol by 0.06 eV), and by 0.1 at most, and had the right sign in 15 of the 15 of 0.2 eV or more. It missed 34 binding energies by 0.20 eV on average, or 0.05% (RPBE by 0.26 eV and PBEsol by 0.27 eV), and by 0.7 at most. In a change of those from one species or surface to another it missed by 0.29 eV, or 23% of the changes' mean size. That met our own marks. It had no case like this one, with such a species on this sort of substrate, so these values' errors may be larger. The scale of Ni is set in a metallic crystal, and carries over to other materials less well. On such scales r²SCAN's binding energies of gases were off from measurements by -0.1 to +0.1 eV for Sn, -1.2 to -0.3 eV for Ti, -1.1 to -0.3 eV for Cr, +0.3 to +0.4 eV for Fe and +0.2 to +0.9 eV for Co (at most 0.3%), and no other element was tested. A distance between such a line and another element's has that error too, and shifts between like compounds should be surer. On the molecules by which we chose the PAW files, r²SCAN's shifts differed on average from those of all-electron PySCF, whose whole core relaxes, by 0.29 eV for S (6%; 6 molecules; 0.05 eV in the final-state part alone), 0.05 eV for C (1%; 10 molecules; 0.03 eV in the final-state part alone), 0.08 eV for Ni (8%; 3 molecules; 0.23 eV in the final-state part alone) and 0.18 eV for Si (7%; 6 molecules; 0.11 eV in the final-state part alone). In tests on Al, Cu or Ru, a line moved by 0.02 eV on average and 0.07 at most with the holes twice as far apart, at the same coverage (6 holes, in PBEsol); by 0.01 eV on average and 0.02 at most with a finer k-mesh (6 holes, in PBEsol); by 0.04 eV on average and 0.14 at most with a cutoff of 600 eV and exact projectors (6 holes, in r²SCAN). At the top of a tall species the holes' distance moved one by 0.11 eV. No thicker slab of a metal was tested. No shift of a surface species from a free molecule was checked against measurements, and such a one also has the error of the face's vacuum level. The lines are for this coverage, and include the field of the species in the other cells. In three PBEsol tests outside metals, a quarter of the coverage moved a line by 0.14 to 0.37 eV, or 14 to 27% of the species' change to the vacuum level. A line also depends on its structure: bonds 0.02 Å shorter moved one molecule's Hf 4f by 0.22 eV.", "substrate": {"about": "Its own lines are of a hole in a supercell of 96 atoms of the bulk crystal, at the slab's calculated lattice. The scales' crystals have lattices of their own, so even a pure metal's line can differ a little from the one that sets its scale.", "binding_energy_eV": {"Ni 2p3/2": {"r²SCAN": 853.74, "RPBE": 853.68, "PBEsol": 853.66}, "Si 2p3/2": {"r²SCAN": 99.57, "RPBE": 99.68, "PBEsol": 99.77}}, "clean_face's_work_function_eV": {"r²SCAN": 4.72, "RPBE": 4.54, "PBEsol": 4.73}, "work_function_with_the_species_in_r²SCAN_eV": 3.93}, "lines": [{"line": "S 2p3/2", "atom": "S1", "which_is": "S in BuSH, bonded to H and C, and to Ni of the surface", "atoms_like_it_with_itself": 1, "bond_lengths_ang": {"H": [1.35], "C": [1.83], "surface Ni": [2.25]}, "height_over_the_clean_face's_outermost_heavy_atom_ang": 2.5, "binding_energy_eV": {"r²SCAN": 163.68, "RPBE": 163.67, "PBEsol": 163.64}, "shifts": [{"from": "free BuSH's S bonded to H and C", "eV": {"r²SCAN": -0.65, "RPBE": -0.81, "PBEsol": -0.72}, "initial-state_part_in_r²SCAN_eV": 2.01, "final-state_part_in_r²SCAN_eV": -2.66}], "in_r²SCAN": {"bader_charge_without_and_with_the_hole_e": [0.0, -0.14], "species'_gain_of_bader_electrons_with_the_hole": 0.58, "correction_for_the_hole's_images_already_included_eV": -0.03}}, {"line": "C 1s", "atom": "C2", "which_is": "C in BuSH, bonded to 2 H, C and S", "atoms_like_it_with_itself": 1, "bond_lengths_ang": {"H": [1.09, 1.09], "C": [1.52], "S": [1.83]}, "height_over_the_clean_face's_outermost_heavy_atom_ang": 3.0, "binding_energy_eV": {"r²SCAN": 285.4, "RPBE": 285.38, "PBEsol": 285.37}, "shifts": [{"from": "free BuSH's C bonded to 2 H, C and S", "eV": {"r²SCAN": -1.16, "RPBE": -1.29, "PBEsol": -1.22}, "initial-state_part_in_r²SCAN_eV": 1.11, "final-state_part_in_r²SCAN_eV": -2.27}], "in_r²SCAN": {"bader_charge_without_and_with_the_hole_e": [-0.1, -1.06], "species'_gain_of_bader_electrons_with_the_hole": 0.51, "correction_for_the_hole's_images_already_included_eV": -0.06}}, {"line": "C 1s", "atom": "C3", "which_is": "C in BuSH, bonded to 2 H and 2 C", "atoms_like_it_with_itself": 2, "bond_lengths_ang": {"H": [1.1, 1.1], "C": [1.52, 1.53]}, "height_over_the_clean_face's_outermost_heavy_atom_ang": 3.6, "doubt": "With a hole in every cell the work function is under 2 eV, so the species probably draws too many electrons. In one such test, putting the holes twice as far apart cut those by 30%, and the line by 0.11 eV.", "binding_energy_eV": {"r²SCAN": 285.06, "RPBE": 285.11, "PBEsol": 285.05}, "shifts": [{"from": "free BuSH's C bonded to 2 H and 2 C (the mean of 2 such atoms, at 290.67 eV in r²SCAN)", "eV": {"r²SCAN": -0.89, "RPBE": -0.98, "PBEsol": -0.95}, "initial-state_part_in_r²SCAN_eV": 0.76, "final-state_part_in_r²SCAN_eV": -1.65}], "in_r²SCAN": {"bader_charge_without_and_with_the_hole_e": [0.1, -1.06], "species'_gain_of_bader_electrons_with_the_hole": 0.32, "range_of_the_like_atoms'_initial-state_shifts_from_this_one_eV": [0.0, 0.29], "correction_for_the_hole's_images_already_included_eV": -0.16}}, {"line": "C 1s", "atom": "C4", "which_is": "C in BuSH, bonded to 3 H and C", "atoms_like_it_with_itself": 1, "bond_lengths_ang": {"H": [1.09, 1.09, 1.1], "C": [1.52]}, "height_over_the_clean_face's_outermost_heavy_atom_ang": 3.5, "doubt": "With a hole in every cell the work function is under 2 eV, so the species probably draws too many electrons. In one such test, putting the holes twice as far apart cut those by 30%, and the line by 0.11 eV.", "binding_energy_eV": {"r²SCAN": 284.75, "RPBE": 284.8, "PBEsol": 284.69}, "shifts": [{"from": "free BuSH's C bonded to 3 H and C", "eV": {"r²SCAN": -1.17, "RPBE": -1.27, "PBEsol": -1.25}, "initial-state_part_in_r²SCAN_eV": 0.66, "final-state_part_in_r²SCAN_eV": -1.83}], "in_r²SCAN": {"bader_charge_without_and_with_the_hole_e": [0.01, -1.11], "species'_gain_of_bader_electrons_with_the_hole": 0.3, "correction_for_the_hole's_images_already_included_eV": -0.16}}, {"line": "Ni 2p3/2", "atom": "Ni5", "which_is": "surface Ni bonded to 4 Si, and to S of the species", "atoms_like_it_with_itself": 1, "bond_lengths_ang": {"Si": [2.25, 2.27, 2.35, 2.36], "species S": [2.25]}, "height_over_the_clean_face's_outermost_heavy_atom_ang": 0.3, "binding_energy_eV": {"r²SCAN": 853.09, "RPBE": 853.05, "PBEsol": 853.05}, "shifts": [{"from": "the substrate's own line", "eV": {"r²SCAN": -0.65, "RPBE": -0.63, "PBEsol": -0.61}, "initial-state_part_in_r²SCAN_eV": -0.61, "final-state_part_in_r²SCAN_eV": -0.04}], "in_r²SCAN": {"bader_charge_without_and_with_the_hole_e": [-0.34, 0.01], "correction_for_the_hole's_images_already_included_eV": 0.0}}], "agreement_of_the_functionals": {"shifts_whose_sign_they_agree_on": 5, "shifts_whose_sign_they_disagree_on": 0, "their_mean_span": "0.11 eV, or 12% of the shifts' mean size"}, "clean_face's_top_atoms'_binding_energies_in_r²SCAN_eV": ["Ni bonded to 4 Si, 0.0 Å deep: 852.90", "Ni bonded to 5 Si, 0.1 Å deep: 852.82", "Ni bonded to 6 Si, 1.4 Å deep: 853.49", "Ni bonded to 6 Si, 2.0 Å deep: 853.55"], "structure": {"about": "In Å, with z along the outward normal. The atoms with lines are numbered, and the rest of the species and the slab's nearest atoms follow.", "cell_ang": [[10.179, 0.0, 0.0], [0.0, 11.095, 0.0], [0.0, 0.0, 22.0]], "atoms": ["S1 0.00 0.00 0.00", "C2 -0.28 1.74 0.50", "C3 0.84 3.92 1.10", "C4 2.11 4.75 1.00", "Ni5 0.36 -0.27 -2.21", "C 1.03 2.50 0.56", "H 2.93 4.29 1.55", "H 2.42 4.85 -0.05", "H 1.96 5.76 1.39", "H 0.04 4.41 0.53", "H 0.49 3.87 2.14", "H 1.47 2.57 -0.45", "H 1.76 1.96 1.18", "H -0.96 2.20 -0.22", "H -0.76 1.71 1.47", "H -1.29 -0.39 0.11", "Si 2.03 1.19 -2.60", "Si 1.29 -1.13 -4.09", "Si -1.04 0.66 -3.85", "Si -0.38 -2.48 -2.53", "Ni 2.91 5.44 -2.45", "Ni -2.15 -0.93 -2.56", "Ni 2.97 -0.92 -2.59", "Si -0.49 4.04 -2.49", "Ni 0.47 2.38 -3.87", "Si -3.02 1.26 -2.48", "Si 4.61 4.00 -2.46", "Ni 0.40 6.22 -2.55", "Ni 0.41 0.30 -5.71"]}, "run_times": ["the ground state of a slab in VASP, in PBEsol and then RPBE and then r²SCAN (95 atoms): 1,682 s on 16 vCPUs (Intel Xeon).", "a core hole of a slab in VASP, in PBEsol and then RPBE and then r²SCAN, 5 runs (95 atoms): 1,506 to 4,397 s each on 16 vCPUs (AMD EPYC, Intel Xeon)."]}